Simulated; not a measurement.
{"formula": "Li4TiSe4", "space_group": "I-42m", "property": "spin–orbit splittings at the band edges", "method": {"name": "r²SCAN with spin–orbit coupling", "program": "dft", "known_error": "In our tests on 11 semiconductors with no atom heavier than tellurium, r²SCAN's split-off energies were typically 5% under the measured ones (in Carrier and Wei, arXiv:cond-mat/0403409), while its gaps are usually too narrow, and its spin splittings have had only one test against measurement (Sakano et al., arXiv:1205.3005)."}, "notes": ["The bands, and so the gap, were made self-consistent with spin–orbit coupling, with no atom moved.", "Coordinates of k are in the reciprocal axes of the conventional cell.", "The remaining notes are on the crystal's structure and ground state.", "The gap in r²SCAN is typically 20 to 30% too narrow, by our tests."], "structure": {"cell": {"a": 6.129, "c": 11.284}, "sites": [["Li", "4c", 0, 0.5, 0], ["Li", "4e", 0, 0, 0.2793], ["Ti", "2a", 0, 0, 0], ["Se", "8i", 0.2232, 0.2232, 0.1222]], "relaxed_in": "r²SCAN", "starting_structure": "a calculated one, made by putting other elements into a structure from the Materials Project or the Crystallography Open Database and relaxing it with the learned potential PET-OMat"}, "values": {"r²SCAN_gap_without_the_coupling_eV": 2.33, "r²SCAN_gap_with_the_coupling_eV": 2.26, "valence_top_at": "near k = (0.47, 0.46, 0.01)", "conduction_bottom_at": "zone-boundary point k = (0, 0, 1)", "valence_spin_splitting_meV": 40, "valence_spin_splitting_coefficient_α_eV_Å": 0.42, "conduction_spin_splitting_meV": 0, "conduction_spin_splitting_coefficient_α_eV_Å": "under 0.05"}, "ground_state": {"method": "r²SCAN", "program": "dft", "energy_above_hull_meV_per_atom": 20, "magnetic_order": "none"}, "notes_on_the_results": {"notes": ["Without the coupling, neither edge is a threefold level that lies clear of the other bands, so no split-off energy is given.", "Spins at the valence edge: the band's two branches lie 40 meV apart. The edge lies 0.049 Å⁻¹ from the zone-boundary point k = (0.5, 0.5, 0), where time reversal makes them meet, and 11 meV higher than the band there. Near that point they part by 2αk, with a linear coefficient α of 0.42 eV Å along [1 1 0], 0.06 along [1 −1 0], and next to nothing at right angles to both. The spins keep mostly to one axis, along [1 −1 0]. Their component along it makes up 100% of their squared length, with each direction of k weighted by its splitting squared. The points that are equivalent to it, or nearly, have other axes, and over them all the share is 50%. Rashba's pattern makes up 53% of the spins' squared length, with the same weights.", "Spins at the conduction edge: the band's two branches lie within 1 meV of each other. Near the zone-boundary point k = (0, 0, 1) they have no splitting that is linear in k, or one with a coefficient under 0.05 eV Å. The fit gives about 0.036, which is too small to be resolved here."]}, "run_times": {"this_property": ["r²SCAN+SOC single point with band energies (9 atoms, 75 k-points, with a search for the band edges over many further k-points): 31 s on 16 vCPUs (Intel Xeon)."]}}